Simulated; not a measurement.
{"formula": "Rb3Np2O5F2", "space_group": "I4/mmm", "property": "relaxed structure and formation energy", "method": {"name": "r²SCAN", "program": "dft", "known_error": "On compounds of Pa to Cm in our tests, with or without rVV10, it missed over 50 measured formation enthalpies by 0.07 to 0.08 eV per atom and 147 volumes by 2.2% on average."}, "notes": ["A learned potential took the relaxation's first steps, and DFT finished it. No distortion of lower symmetry was looked for, except any that an order of spins or orbitals brings, so the crystal may be unstable against one.", "The hull is built from a list of measured and predicted phases of these elements, in the same method. Most of those were relaxed by a learned potential and then loosely by DFT, which in a few left the potential's cell as it was.", "In our tests the cohesive energies of Th to Cm missed by up to 1 eV per atom.", "A label such as Rb1 counts that element's sites, in the structure's order.", "The formation energy is relative to bcc Rb, α-Np, O₂ molecules and F₂ molecules.", "Our list of phases has no other structure of this formula, so none was compared.", "A partly filled 5f shell has several states in r²SCAN, and a calculation can end in one that is up to 0.1 eV per atom above the lowest, with another gap and another ranking of the magnetic orders.", "The moments on neptunium are the spins alone, without the orbital moment, which opposes the spin and is usually as large or larger. The real moments on neptunium, and their order, may be quite different, or they may vanish.", "Neptunium has no stable isotope, so this crystal is radioactive.", "r²SCAN can choose the wrong magnetic order, or give one to a crystal that really has none."], "caution": "Some of these results are doubtful; see the notes after them.", "values": {"formation_energy_eV_per_atom": -3.081, "energy_above_hull_meV_per_atom": 49, "cohesive_energy_eV_per_atom": 5.32, "band_gap_eV": 0.83, "gap_is_direct": true, "least_direct_gap_eV": 0.83, "density_g_per_cm3": 6.43, "volume_Å3_per_atom": 18.27, "magnetic_order": "ferromagnetic", "kind_of_order_is_decided_in_this_method": false, "net_moment_μB_per_formula_unit": 5.0, "dimensions_of_bonding": 3, "is_polar": false, "nearest_neighbours_Å": {"Np–O": 2.16, "Np–F": 2.36, "Rb–F": 2.8, "Rb–O": 3.03}, "neighbours": {"Rb1": "12 O (4 at 3.05 and 8 at 3.15 Å) [RbO₁₂ cuboctahedron]", "Rb2": "5 F (1 at 2.80 and 4 at 3.06 Å) and 4 O at 3.03 Å", "Np": "5 O (4 at 2.16 and 1 at 2.17 Å) and 1 F at 2.36 Å [NpO₅F octahedron, angles 87 to 93°]", "O1": "2 Np at 2.17 Å (180° apart) and 4 Rb at 3.05 Å", "O2": "2 Np at 2.16 Å (174° apart) and 4 Rb (2 at 3.03 and 2 at 3.15 Å)", "F": "1 Np at 2.36 Å and 5 Rb (1 at 2.80 and 4 at 3.06 Å)"}, "shortest_distances_of_other_pairs_Å": {"Rb–Np": 3.75}, "lowest_mixture_of_other_formulas": [{"formula": "NpO2", "space_group": "Fm-3m", "share_of_atoms": 0.375, "formation_energy_eV_per_atom": -3.689, "structure_is_from": "the Materials Project"}, {"formula": "RbF", "space_group": "Fm-3m", "share_of_atoms": 0.333, "formation_energy_eV_per_atom": -2.87, "structure_is_from": "the Materials Project"}, {"formula": "Rb2NpO4", "space_group": "I4/mmm", "share_of_atoms": 0.292, "formation_energy_eV_per_atom": -2.708, "structure_is_from": "the Materials Project"}], "energy_above_that_mixture_meV_per_atom": 49}, "structure": {"cell": {"a": 4.318, "c": 23.512}, "sites": [["Rb", "2a", 0, 0, 0], ["Rb", "4e", 0, 0, 0.188], ["Np", "4e", 0, 0, 0.4076], ["O", "2b", 0, 0, 0.5], ["O", "8g", 0, 0.5, 0.0976], ["F", "4e", 0, 0, 0.3073]], "relaxed_in": "r²SCAN", "before_relaxation": {"source": "a calculated one from the Alexandria database", "space_group": "I4/mmm", "cell": {"a": 4.329, "c": 23.688}, "sites": [["Rb", "2a", 0, 0, 0], ["Rb", "4e", 0, 0, 0.1874], ["Np", "4e", 0, 0, 0.4085], ["O", "2b", 0, 0, 0.5], ["O", "8g", 0, 0.5, 0.0961], ["F", "4e", 0, 0, 0.3084]]}}, "notes_on_the_results": {"notes": ["Through its 5 O and 1 F, Np shares corners with 5 Np (Np–O–Np 174 to 180°). That count leaves out Rb.", "The magnetic order is undecided, since an order that lay near or below parallel spins in rougher runs has no final run on this structure.", "A distortion to a lower symmetry strains the crystal by up to 0.2% and shifts atoms by up to 0.07 Å, which is averaged out in the structure that is given. Before that averaging, half of Np has 5 O (4 at 2.10 and 1 at 2.20 Å) and half has 5 O (1 at 2.14 and 4 at 2.23 Å).", "Both edges of the gap belong to the majority spin. Its gap is called direct or indirect in the zone of the magnetic cell, which is twice as large as the crystal's primitive cell and folds its bands. r²SCAN puts the filled 5f levels of neptunium too high and the empty ones too low, so the real gap may be much wider than r²SCAN's, as it was by 1.5 to 2 eV in our tests of three dioxides.", "Its bands and formation energy have no values with spin–orbit coupling, since the further runs for that didn't find the crystal's gap again, even without the coupling. In r²SCAN their gaps are 0.68 eV with it and 0.39 eV without it, on their own k-mesh."]}, "run_times": {"relaxation_and_ground_state": ["The learned potential PET-OMat, first guess at the structure, which DFT may not use (12 atoms): 8 s on 4 vCPUs (Intel Xeon).", "r²SCAN single point, 13 runs: from 12 s (12 atoms, 64 k-points, spin-polarised, light settings) to 50 s (12 atoms, 100 k-points, spin-polarised, light settings) on 4 vCPUs, summing to 6.9 min.", "r²SCAN single point, 10 runs (spin-polarised): from 43 s (12 atoms, 512 k-points) to 4.6 min (24 atoms, 64 k-points, light settings) on 16 vCPUs (Intel Xeon), summing to 24 min.", "r²SCAN relaxation, 8 runs (spin-polarised): from 85 s (12 atoms, 243 k-points, 7 steps) to 14 min (24 atoms, 100 k-points, 11 steps) on 16 vCPUs (Intel Xeon), summing to 46 min.", "r²SCAN single point with band energies, 3 runs (24 atoms, spin-polarised): from 25 s (48 k-points, bands at 4 k-points) to 71 s (36 k-points, bands at 17 k-points) on 16 vCPUs, summing to 2.3 min.", "r²SCAN+SOC single point with band energies, 2 runs (24 atoms, 36 k-points): 8.2 min (bands at 17 k-points) and 13 min (with a search for the band edges over many further k-points) on 16 vCPUs (Intel Xeon).", "Together these used 26 vCPU-hours."]}}